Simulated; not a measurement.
{"formula": "AgZrGe2O7", "space_group": "C2", "property": "lattice thermal conductivity", "of": {"temperature_K": 300}, "method": {"name": "harmonic phonons by finite displacements in r²SCAN", "program": "Our DFT code for the forces and phonopy 4.13 for the interpolation, with our own scripts for the force constants and sums", "known_error": "In our tests of r²SCAN, 11 of 136 crystals with a measured structure had an imaginary mode, and in 7 crystals whose lowest mode was at 20i to 73i cm⁻¹, VASP's lay within 9 cm⁻¹ of it."}, "notes": ["The remaining notes are on the crystal's structure and ground state.", "r²SCAN can choose the wrong magnetic order, or give one to a crystal that really has none."], "caution": "Some of these results are doubtful; see the notes after them.", "structure": {"cell": {"a": 6.955, "b": 8.741, "c": 4.973, "beta": 103.91}, "sites": [["Ag", "2a", 0, 0, 0], ["Zr", "2a", 0, 0.6172, 0], ["Ge", "4c", 0.2095, 0.2888, 0.4143], ["O", "2b", 0, 0.2112, 0.5], ["O", "4c", 0.1069, 0.8035, 0.2759], ["O", "4c", 0.1654, 0.465, 0.254], ["O", "4c", 0.2466, 0.6482, 0.8181]], "relaxed_in": "r²SCAN", "starting_structure": "a calculated one from the Open Quantum Materials Database"}, "values": {"conductivity_W_per_m_K": null}, "ground_state": {"method": "r²SCAN", "program": "our DFT code", "energy_above_hull_meV_per_atom": 73, "magnetic_order": "antiferromagnetic"}, "notes_on_the_results": {"notes": ["No conductivity was calculated, since the Boltzmann equation needs every phonon to be real.", "There are imaginary modes at 4 of the 6 wavevectors that were calculated. The lowest calculated mode is 27i cm⁻¹ at Γ. It has 72% of its kinetic energy on Ag, 13% on Ge and 13% on O. Ag moves furthest. So the crystal would distort at 0 K, unless zero-point motion prevents it. Heat can make such a structure stable, which harmonic phonons can't show.", "The remaining notes are on the crystal's structure and ground state.", "Without a U, the gap in r²SCAN of a compound with moments on an open d shell can be several times too narrow."]}, "run_times": {"this_property": ["Our DFT code, r²SCAN single point, 155 runs (spin-polarised): from 15 s (22 atoms, 192 k-points) to 5.2 min (44 atoms, 96 k-points) on 16 vCPUs, summing to 2.8 h.", "Our DFT code, PBEsol+U single point, 4 runs (22 atoms, spin-polarised): from 7 s (20 k-points, light settings) to 17 s (36 k-points) on 4 vCPUs (AMD EPYC), summing to 47 s.", "Our DFT code, PBEsol+U single point, 2 runs (22 atoms, spin-polarised): 12 s (160 k-points) and 25 s (144 k-points) on 16 vCPUs.", "Our DFT code, PBEsol+U search for the lowest filling of the orbitals, 2 runs (22 atoms, 12 k-points, spin-polarised, light settings): 6 to 7 s each on 4 vCPUs (AMD EPYC).", "Our DFT code, PBEsol+U relaxation (22 atoms, 60 k-points, spin-polarised, 6 steps): 25 s on 16 vCPUs (Intel Xeon).", "Our DFT code, PBEsol+U single point with band energies, 3 runs (22 atoms, 144 k-points, spin-polarised): from 26 s (bands at 11 k-points) to 73 s (bands at 149 k-points) on 16 vCPUs (Intel Xeon), summing to 2.4 min.", "Our DFT code, PBEsol+U DFPT permittivity and Born charges with their ground state (22 atoms, 80 k-points, further k-points of its own for the field's response, spin-polarised): 70 s on 16 vCPUs (Intel Xeon).", "phonopy, phonon spectrum and thermal properties from given force constants (11 atoms): 4 s on 4 vCPUs (AMD EPYC).", "phonopy, phonon density of states from given force constants (11 atoms): 3 s on 4 vCPUs (AMD EPYC).", "Together these used 47 vCPU-hours."]}}